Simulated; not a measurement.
{"formula": "CaZnO2", "space_group": "Pna2_1", "property": "refractive index and optical absorption", "method": {"name": "r²SCAN by independent particles, moved to HSE06's gap, without excitons, local fields, phonons or spin–orbit coupling", "program": "dft", "known_error": "In our tests on 54 crystals with direct gaps over 1.2 eV, it missed the refractive index measured below the gap by 3% on average, while Abbe numbers were about a quarter too high, and absorption near the edge was often only half the measured."}, "notes": ["The onsets share the error of HSE06's gap. In our tests on 31 oxides and halides of Zn, Cd, Ga, In, Ge, Sn or Sb, HSE06's gap was nearly always narrower than the measured one, by 0.55 eV on average.", "The remaining notes are on the crystal's structure and ground state.", "The gap in r²SCAN is typically 20 to 30% too narrow, by our tests."], "caution": "The crystal's structure or ground state is in some doubt; see the notes after the results.", "structure": {"cell": {"a": 6.136, "b": 7.158, "c": 5.151}, "sites": [["Ca", "4a", 0.1047, 0.1218, 0], ["Zn", "4a", 0.0729, 0.6293, 0.019], ["O", "4a", 0.047, 0.6073, 0.4016], ["O", "4a", 0.1031, 0.1405, 0.4508]], "relaxed_in": "r²SCAN", "starting_structure": "a calculated one from the Alexandria database"}, "values": {"refractive_index_at_long_wavelengths": 1.82, "electronic_permittivity": 3.32, "refractive_index_at_589_nm": 1.86, "refractive_index_at_589_nm_by_polarisation": {"along a": 1.88, "along b": 1.85, "along c": 1.84}, "birefringence_at_long_wavelengths": 0.04, "birefringence_at_589_nm": 0.043, "abbe_number": 29, "onset_of_direct_absorption_at_1_per_μm_eV": 3.9, "onset_above_band_gap_eV": 0.05, "onset_of_direct_absorption_at_10_per_μm_eV": 4.66, "direct_absorption_at_589_nm_per_μm": 0, "efficiency_of_an_ideal_solar_cell_0.5_μm_thick_by_direct_absorption_percent": 0.1}, "ground_state": {"method": "r²SCAN", "program": "dft", "energy_above_hull_meV_per_atom": 91, "magnetic_order": "none"}, "notes_on_the_results": {"notes": ["Every transition is moved up by 1.13 eV, which makes the least direct gap 3.84 eV, as in HSE06. That is also its band gap.", "The transition across r²SCAN's least direct gap, at Γ, is allowed: its Kane energy 2|p|²/m is 1.29 eV, as a mean over polarisations (0.00 along a, 0.00 along b and 3.9 along c).", "Some polarisation reaches 1 per μm at 3.85 eV, and at 4.16 eV all of them do, a spread of 0.31 eV. By axis, it is first reached at 4.12 eV along a, 4.16 eV along b and 3.85 eV along c.", "Up to 11 eV, the mean ε₂, smoothed, has a peak of 3.9 at 9.4 eV.", "The remaining notes are on the crystal's structure and ground state.", "Another structure of this formula, one built by analogy with a form of SrZnO₂, in space group Pnma, lies 57 meV per atom below the crystal."]}, "run_times": {"this_property": ["HSE06 single point with band energies (16 atoms, 54 k-points, bands at 7 k-points): 40 s on 16 vCPUs (AMD EPYC).", "r²SCAN single point with independent-particle optics, 2 runs (16 atoms, 72 k-points): 25 s (1 k-point for the optics, 46 empty bands) and 6.0 min (69 empty bands) on 4 vCPUs (AMD EPYC).", "Together these used 36 vCPU-minutes."]}}